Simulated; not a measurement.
{"formula": "Sc8IrAl2", "space_group": "Immm", "property": "plasma frequency and Fermi velocity", "method": {"name": "r²SCAN", "program": "The DFT code and BoltzTraP2 26.3.1", "known_error": "In our tests on 28 metals, its plasma frequencies missed the measured ones by 13% in the median and were mostly too high, most of all in the magnets Fe and FeSn, at 1.7 and 2.6 times the measured."}, "notes": ["BoltzTraP2 interpolated the bands from 408 irreducible k-points. The sums over the Fermi surface are at 300 K, without spin–orbit coupling. The plasma frequency is Drude's, unscreened. All electrons are taken to have one mean free path λ, which isn't calculated. Correlations that make electrons heavier are left out.", "These are the figures of the magnetic order that is given, and can change much with that order.", "The remaining notes are on the crystal's structure and ground state.", "r²SCAN can give a metal moments that are too large, or that the real one lacks, and can choose the wrong order."], "values": {"plasma_frequency_eV": 2.37, "rms_fermi_velocity_1e5_m_per_s": 2.43, "resistivity_times_mean_free_path_1e-16_ohm_m2": 23.0, "lowest_plasma_frequency_eV": 1.74, "highest_plasma_frequency_eV": 2.8, "resistivity_times_mean_free_path_along_best_axis_1e-16_ohm_m2": 16.8, "resistivity_times_mean_free_path_along_worst_axis_1e-16_ohm_m2": 41.8, "spin_polarisation_of_current_percent": 13}, "structure": {"cell": {"a": 4.943, "b": 6.508, "c": 14.715}, "sites": [["Sc", "4g", 0, 0.2493, 0], ["Sc", "4i", 0, 0, 0.1879], ["Sc", "8l", 0, 0.2367, 0.3676], ["Ir", "2b", 0, 0.5, 0.5], ["Al", "4j", 0.5, 0, 0.3142]], "relaxed_in": "r²SCAN", "starting_structure": "a calculated one from the Alexandria database"}, "ground_state": {"method": "r²SCAN", "program": "dft", "energy_above_hull_meV_per_atom": 54, "magnetic_order": "ferromagnetic"}, "notes_on_the_results": {"notes": ["The plasma frequency is 2.80 eV along b, 2.45 along a and 1.74 along c, with a root mean square of 2.37.", "The resistivity times λ is 16.8 × 10⁻¹⁶ Ω m² along b, 21.2 along a and 41.8 along c, with a harmonic mean of 23.0.", "The mean plasma frequency is 1.78 eV for the majority spin and 1.57 eV for the minority spin, which add in squares. In these sums the two spins have 0.53 and 0.25 states per eV and atom, with root-mean-square velocities of 2.21 and 2.84 × 10⁵ m/s. With one relaxation time, the current's spin polarisation is 13%, in favour of the majority spin."]}, "run_times": {"this_property": ["r²SCAN single point with band energies, 5 runs (11 atoms, 480 k-points, spin-polarised): from 26 s (bands at 65 k-points) to 42 s (bands at 320 k-points) on 16 vCPUs (AMD EPYC), summing to 3.0 min.", "BoltzTraP2, band interpolation and Boltzmann transport, 3 runs (11 atoms, 16 bands): from 4 s (65 irreducible k-points) to 6 s (408 irreducible k-points) on 4 vCPUs (AMD EPYC), summing to 15 s.", "Together these used 49 vCPU-minutes."]}}